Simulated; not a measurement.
{"formula": "C7H5FO2", "space_group": "P2_1/c", "property": "relaxed structure and formation energy", "method": {"name": "r²SCAN+rVV10", "program": "dft", "known_error": "On molecular and organic crystals with hydrogen in our tests, none with a Hubbard U, it put 14 formation energies 0.1 eV per atom below their measured enthalpies, and made volumes 5% too small, on average. Its competing phases and elements may have used any of our builds. Put on one zero, their energies agreed within 0.13 meV per atom in nine of ten, but about one magnetic run in fifty ended in another state."}, "notes": ["The hull is built from a list of measured and predicted phases of these elements, in the same method. Most of those were relaxed by a learned potential and then loosely by DFT, which in a few left the potential's cell as it was.", "The formation energy leaves out zero-point energy, which matters with so much hydrogen.", "The cohesive energy is relative to free atoms, and not to free molecules.", "An organic compound can lie far above the hull and still keep, since its bonds change only over high barriers.", "The groups are judged by their atoms' distances, and leave out bonds to metals.", "A label such as C1 counts that element's sites, in the structure's order.", "The formation energy is relative to graphite, H₂ molecules, O₂ molecules and F₂ molecules.", "Our list of phases has no other structure of this formula, so none was compared.", "In a crystal of molecules, the gap in r²SCAN+rVV10 was typically 35 to 45% narrower than by G₀W₀ in our tests."], "values": {"formation_energy_eV_per_atom": -0.434, "energy_above_hull_meV_per_atom": 234, "cohesive_energy_eV_per_atom": 5.25, "band_gap_eV": 3.58, "gap_is_direct": false, "least_direct_gap_eV": 3.72, "density_g_per_cm3": 1.65, "volume_Å3_per_atom": 9.42, "magnetic_order": "none", "covalent_groups_of_non_metals_per_formula_unit": {"C7H5FO2": 1}, "dimensions_of_bonding": 0, "is_polar": false, "nearest_neighbours_Å": {"H–O": 1.02, "C–H": 1.08, "C–O": 1.23, "C–F": 1.35, "C–C": 1.38}, "neighbours": {"C1, C2, C3 and C4": "1 H at 1.08 Å and 2 C at 1.38 to 1.40 Å (C–C–C 119 to 121°)", "C5": "3 C (2 at 1.40 and 1 at 1.47 Å)", "C6": "1 F at 1.35 Å and 2 C at 1.38 and 1.40 Å", "C7": "2 O at 1.23 and 1.32 Å (123° apart) and 1 C at 1.47 Å", "H1, H2, H3 and H4": "1 C at 1.08 Å", "H5": "1 O at 1.02 Å, facing 1 O at 1.56 Å (O–H···O 175°)", "O1": "1 H at 1.02 Å and 1 C at 1.32 Å", "O2": "1 C at 1.23 Å", "F": "1 C at 1.35 Å"}, "lowest_mixture_of_other_formulas": [{"formula": "C", "share_of_atoms": 0.467}, {"formula": "(H3O)F", "space_group": "Pnma", "share_of_atoms": 0.333, "formation_energy_eV_per_atom": -1.363, "structure_is_from": "the Materials Project"}, {"formula": "H2O", "space_group": "R-3", "share_of_atoms": 0.2, "formation_energy_eV_per_atom": -1.067, "structure_is_from": "the Materials Project"}], "energy_above_that_mixture_meV_per_atom": 234}, "structure": {"cell": {"a": 6.337, "b": 3.62, "c": 25.312, "beta": 103.29}, "sites": [["C", "4e", 0.0467, 0.4024, 0.3657], ["C", "4e", 0.057, 0.6776, 0.6877], ["C", "4e", 0.0584, 0.6679, 0.5932], ["C", "4e", 0.2646, 0.6736, 0.2], ["C", "4e", 0.2673, 0.6797, 0.104], ["C", "4e", 0.3662, 0.604, 0.1582], ["C", "4e", 0.3721, 0.5982, 0.0591], ["H", "4e", 0.0201, 0.108, 0.9486], ["H", "4e", 0.0246, 0.1242, 0.7798], ["H", "4e", 0.2074, 0.5218, 0.3751], ["H", "4e", 0.3485, 0.6098, 0.2413], ["H", "4e", 0.3469, 0.6588, 0.9827], ["O", "4e", 0.267, 0.7277, 0.0118], ["O", "4e", 0.4579, 0.5795, 0.9349], ["F", "4e", 0.4326, -0.0391, 0.3283]], "relaxed_in": "r²SCAN+rVV10", "before_relaxation": {"source": "a measured one from the Crystallography Open Database", "space_group": "P2_1/c", "cell": {"a": 6.552, "b": 3.752, "c": 25.551, "beta": 102.02}, "sites": [["C", "4e", 0.0409, 0.4411, 0.3672], ["C", "4e", 0.0579, 0.6159, 0.686], ["C", "4e", 0.0621, 0.6438, 0.592], ["C", "4e", 0.2596, 0.7438, 0.1988], ["C", "4e", 0.2662, 0.7117, 0.1036], ["C", "4e", 0.3603, 0.66, 0.1575], ["C", "4e", 0.3723, 0.6179, 0.0591], ["H", "4e", 0.0124, 0.103, 0.9444], ["H", "4e", 0.0141, 0.059, 0.7831], ["H", "4e", 0.1623, 0.531, 0.3733], ["H", "4e", 0.3311, 0.71, 0.2371], ["H", "4e", 0.353, 0.666, 0.974], ["O", "4e", 0.2746, 0.7306, 0.0117], ["O", "4e", 0.4634, 0.5562, 0.9337], ["F", "4e", 0.443, 0.0249, 0.3285]]}}, "measured": ["The calculation began from the structure of COD 1516193 (Hathwar et al., The journal of physical chemistry. A, 2011, doi:10.1021/jp2039866)."], "notes_on_the_results": {"notes": ["DFT reaches this structure both by itself and after a learned potential has taken the relaxation's first steps. No distortion of lower symmetry was looked for, except any that an order of spins or orbitals brings, so the crystal may be unstable against one.", "Its volume ends 8% smaller than in the measured structure from which it began. The calculation leaves out thermal and zero-point expansion.", "The strongest bonds, judged by their lengths, form separate C₇H₅O₂F groups, and the shortest contact between those is H–O at 1.56 Å. Between atoms other than H it is O–O at 2.57 Å.", "No moments survive from a start with parallel spins.", "The band gap is indirect, from a point near k = (0.33, 0, 0) to the zone-boundary point k = (0.5, 0.5, 0). The least direct gap lies at the zone-boundary point k = (0.5, 0, 0). Here k is in the reciprocal axes of the conventional cell."]}, "run_times": {"relaxation_and_ground_state": ["The learned potential PET-MAD, first guess at the structure, which DFT may not use (60 atoms): 22 s on 4 vCPUs (AMD EPYC).", "r²SCAN+rVV10 single point, 2 runs (60 atoms, 18 k-points, spin-polarised): 8 to 14 s each on 16 vCPUs.", "r²SCAN+rVV10 relaxation, 4 runs (60 atoms): from 10 s (18 k-points, 10 steps) to 45 s (18 k-points, 13 steps) on 16 vCPUs, summing to 1.9 min.", "r²SCAN+rVV10 single point with band energies, 2 runs (60 atoms, 20 k-points): 23 s (bands at 32 k-points) and 35 s (bands at 55 k-points) on 16 vCPUs (Intel Xeon).", "Together these used 53 vCPU-minutes."]}}